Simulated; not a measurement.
{"formula": "NaGdGeO4", "space_group": "Pnma", "property": "magnetic ordering temperature, exchange couplings and magnons", "method": {"name": "r²SCAN fit to collinear orders' energies, with a classical Monte Carlo", "program": "The DFT code and UppASD 6.0.2", "known_error": "Our tests had too few crystals with such spins to give its error."}, "notes": ["These values belong to the calculated collinear order, which may well not be the real one, and another order would have others.", "The couplings are from the energies of collinear orders, with the relaxed crystal held. 15 runs were made, in cells of up to 56 atoms. The k-meshes have 12 to 24 points.", "The magnons are from linear spin-wave theory without anisotropy.", "The Curie–Weiss temperature is much rougher than an ordering temperature, and can have the wrong sign where couplings compete.", "A coupling's neighbours are the number of such pairs that an atom of its first site has, on average.", "With the same couplings, quantum spins S would have mean-field and Curie–Weiss temperatures (S + 1)/S times as large as these classical ones.", "The model leaves out the spins' dipolar energy, which matters where they order at a few kelvin.", "The remaining notes are on the crystal's structure and ground state.", "The gap in r²SCAN is typically 20 to 30% too narrow, by our tests.", "r²SCAN can choose the wrong magnetic order, or give one to a crystal that really has none."], "caution": "The crystal's structure or ground state is in some doubt; see the notes after the results.", "values": {"neel_temperature_K": 0.58, "mean_field_temperature_K": 0.86, "curie_weiss_temperature_K": -0.99, "model_keeps_the_order": true, "magnon_bandwidth_meV": 0.067, "fastest_magnon_speed_km_per_s": 0.031, "slowest_magnon_speed_km_per_s": 0.02, "mean_spins_with_what_they_induce_μB": {"Gd": 7.0}, "chief_couplings": [{"pair": "Gd–Gd", "distance_Å": 4.25, "neighbours": 4, "spins": "opposed", "J_meV": -0.05}, {"pair": "Gd–Gd", "distance_Å": 5.29, "neighbours": 2, "spins": "parallel", "J_meV": -0.01}, {"pair": "Gd–Gd", "distance_Å": 6.07, "neighbours": 2, "spins": "opposed", "J_meV": -0.02}, {"pair": "Gd–Gd", "distance_Å": 6.34, "neighbours": 4, "spins": "parallel", "J_meV": 0.0}, {"pair": "Gd–Gd", "distance_Å": 6.53, "neighbours": 2, "spins": "parallel", "J_meV": 0.0}, {"pair": "Gd–Gd", "distance_Å": 7.2, "neighbours": 2, "spins": "opposed", "J_meV": 0.0}]}, "structure": {"cell": {"a": 11.53, "b": 6.533, "c": 5.291}, "sites": [["Na", "4a", 0, 0, 0], ["Gd", "4c", 0.2218, 0.25, 0.4998], ["Ge", "4c", 0.4047, 0.25, 0.0596], ["O", "4c", 0.0452, 0.25, 0.3179], ["O", "4c", 0.3922, 0.25, 0.7337], ["O", "8d", 0.1707, 0.5442, 0.7099]], "relaxed_in": "r²SCAN", "starting_structure": "a calculated one from the Materials Project"}, "ground_state": {"method": "r²SCAN", "program": "dft", "energy_above_hull_meV_per_atom": 0, "magnetic_order": "antiferromagnetic", "kind_of_order_is_decided_in_this_method": false}, "notes_on_the_results": {"notes": ["They are fitted to E = −Σ J e·e over pairs of unit vectors, so a positive J favours parallel spins. There are 7 couplings, out to 7.2 Å, which take in those of longer bonds. The fit misses the energies by 0.00 meV per spin, where those energies span 0.24 meV per spin.", "All of one atom's couplings add up to: Gd +0.22 meV. In such a sum each counts as positive where it favours this order. In the model, parallel spins lie 0.24 meV per spin above this order, with the structure held.", "In the model this order is stable against every small turn, so no spiral, canting or other order lies lower.", "The remaining notes are on the crystal's structure and ground state.", "The magnetic order is undecided, since the lowest states are too close to rank with confidence.", "The gap depends on the order: in r²SCAN and on the same k-points, another state, with a net moment of 3.5 μB per formula unit, has a gap that is 0.08 eV narrower."]}, "run_times": {"this_property": ["r²SCAN single point, 3 runs (28 atoms, 24 k-points, spin-polarised): 34 to 61 s each on 4 vCPUs (AMD EPYC), summing to 2.3 min.", "r²SCAN single point, 12 runs (spin-polarised): from 12 s (28 atoms, 24 k-points) to 30 s (56 atoms, 12 k-points) on 16 vCPUs (AMD EPYC), summing to 4.3 min.", "UppASD, classical Heisenberg Monte Carlo temperature scan with the model's ground state and spin waves (4 spins and 32 couplings per cell, supercells of some thousands of spins): 15 s on 16 vCPUs (Intel Xeon).", "Together these used 82 vCPU-minutes."]}}